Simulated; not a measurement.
{"series": "On surfaces of HfF₄, a metal atom takes 1 Cl in exchange for the surface's halide", "what_changes": "the face or the site", "about": "These values are gathered from the members' own records, and the series may have further members that aren't given here. A pair of members is compared in the methods that have both. The methods disagree on it if two put it in opposite orders, each by more than any stated margin, and it's otherwise too close to tell if one is within that margin. Signs are counted likewise. A percentage is null where the mean size is within the margin. Agreement between methods doesn't show that they're right.", "quantities": [{"quantity": "the energy to take up the last ligand from its acid, in eV", "methods_and_checks": ["A model of a step in thermal atomic layer etching. Materials and reagents are varied systematically, so this pair needn't be a known or workable etch. Each value is the energy of its equation's right side less the left, so a large positive one is a very unfavourable step. What isn't in square brackets is a gas. Each gas is the one written molecule, though some would condense or form dimers, as those of Al and Ga do strongly. Plane-wave PAW DFT, with no zero-point terms. Learned potentials proposed the structures, r²SCAN+rVV10 converged them, and any other method is a single point on those. RPBE has no dispersion term, so can put a state that dispersion binds, as it does a large adsorbed molecule, far too high. This sort missed our check against the temperatures at which chlorosilanes and TiCl₄ begin to etch fluoride powders, which tests only an order. Over 17 cases, the energy of an atom's whole removal from one flat face in r²SCAN+rVV10 put 28 of 38 like pairs (74%) in the measured order, where the mark was 75% and chance gives 50%. Those cases rest on seven slabs, and no other ligand or sort of surface was tested. With two or more ligands on the atom, one search alone can miss a far lower form. "], "members": [{"member": "HfF₄(-111)", "note": "[surface] + HCl → [Hf with 1 Cl] + HF. This slab ends otherwise than ZrF₄'s of the same face, with two terminal F on the site for one, so their difference isn't the element's.", "r²SCAN+rVV10": 0.22, "HSE06-D3(BJ)": 0.13, "rev-vdW-DF2": 0.24, "RPBE": 0.3, "ωB97M-V": 0.21}, {"member": "HfF₄(100)", "note": "[surface] + HCl → [Hf with 1 Cl] + HF.", "r²SCAN+rVV10": 0.24, "HSE06-D3(BJ)": 0.15, "rev-vdW-DF2": 0.25, "RPBE": 0.35, "ωB97M-V": 0.22}, {"member": "HfF₄(100) with one added HfF₄ unit", "note": "[surface] + HCl → [Hf with 1 Cl] + HF. It starts from a rebuilt surface, 0.09 eV below the prepared one in r²SCAN+rVV10, in which the Hf atom has 6 F as neighbours. HSE06-D3(BJ), rev-vdW-DF2 and above all RPBE put the prepared surface below the rebuilt one, which shifts their values wherever only one side is rebuilt.", "r²SCAN+rVV10": 0.23, "HSE06-D3(BJ)": 0.14, "rev-vdW-DF2": 0.25, "RPBE": 0.29, "ωB97M-V": 0.22}, {"member": "amorphous HfF₄", "note": "[surface] + HCl → [Hf with 1 Cl] + HF. Its own record lists a doubt.", "r²SCAN+rVV10": 0.19, "HSE06-D3(BJ)": 0.1, "rev-vdW-DF2": 0.21, "RPBE": 0.33, "ωB97M-V": 0.17}], "agreement": {"margin": 0.03, "all methods but RPBE": {"on_each_member's_sign": {"agree": 4, "disagree": 0}, "on_each_pair's_order": {"agree": 2, "disagree": 0, "too_close_to_tell": 4}}, "all methods": {"on_each_member's_sign": {"agree": 4, "disagree": 0}, "on_each_pair's_order": {"agree": 0, "disagree": 1, "too_close_to_tell": 5}}, "HSE06-D3(BJ) against r²SCAN+rVV10": {"on_each_member's_sign": {"agree": 4, "disagree": 0}, "on_each_pair's_order": {"agree": 2, "disagree": 0, "too_close_to_tell": 4}, "mean_difference": -0.09, "mean_absolute_difference_as_percent_of_the_mean_size": 40.9, "mean_absolute_difference_in_changes_between_members_as_percent_of_their_mean_size": null}, "rev-vdW-DF2 against r²SCAN+rVV10": {"on_each_member's_sign": {"agree": 4, "disagree": 0}, "on_each_pair's_order": {"agree": 2, "disagree": 0, "too_close_to_tell": 4}, "mean_difference": 0.0175, "mean_absolute_difference_as_percent_of_the_mean_size": 8.0, "mean_absolute_difference_in_changes_between_members_as_percent_of_their_mean_size": null}, "ωB97M-V against r²SCAN+rVV10": {"on_each_member's_sign": {"agree": 4, "disagree": 0}, "on_each_pair's_order": {"agree": 2, "disagree": 0, "too_close_to_tell": 4}, "mean_difference": -0.015, "mean_absolute_difference_as_percent_of_the_mean_size": 6.8, "mean_absolute_difference_in_changes_between_members_as_percent_of_their_mean_size": null}, "RPBE against r²SCAN+rVV10": {"on_each_member's_sign": {"agree": 4, "disagree": 0}, "on_each_pair's_order": {"agree": 0, "disagree": 1, "too_close_to_tell": 5}, "mean_difference": 0.0975, "mean_absolute_difference_as_percent_of_the_mean_size": 44.3, "mean_absolute_difference_in_changes_between_members_as_percent_of_their_mean_size": null}}}, {"quantity": "the energy for the atom to leave with its ligands, in eV", "methods_and_checks": ["A model of a step in thermal atomic layer etching. Materials and reagents are varied systematically, so this pair needn't be a known or workable etch. Each value is the energy of its equation's right side less the left, so a large positive one is a very unfavourable step. What isn't in square brackets is a gas. Each gas is the one written molecule, though some would condense or form dimers, as those of Al and Ga do strongly. Plane-wave PAW DFT, with no zero-point terms. Learned potentials proposed the structures, r²SCAN+rVV10 converged them, and any other method is a single point on those. RPBE has no dispersion term, so can put a state that dispersion binds, as it does a large adsorbed molecule, far too high. This sort missed our check against the temperatures at which chlorosilanes and TiCl₄ begin to etch fluoride powders, which tests only an order. Over 17 cases, the energy of an atom's whole removal from one flat face in r²SCAN+rVV10 put 28 of 38 like pairs (74%) in the measured order, where the mark was 75% and chance gives 50%. Those cases rest on seven slabs, and no other ligand or sort of surface was tested. With two or more ligands on the atom, one search alone can miss a far lower form. "], "members": [{"member": "HfF₄(-111)", "note": "[Hf with 1 Cl] → [vacancy] + HfF₃Cl. This slab ends otherwise than ZrF₄'s of the same face, with two terminal F on the site for one, so their difference isn't the element's.", "r²SCAN+rVV10": 2.92, "HSE06-D3(BJ)": 2.78, "rev-vdW-DF2": 2.31, "RPBE": 1.07, "ωB97M-V": 2.92}, {"member": "HfF₄(100)", "note": "[Hf with 1 Cl] → [vacancy] + HfF₃Cl.", "r²SCAN+rVV10": 3.59, "HSE06-D3(BJ)": 3.2, "rev-vdW-DF2": 2.65, "RPBE": 0.66, "ωB97M-V": 3.64}, {"member": "HfF₄(100) with one added HfF₄ unit", "note": "[Hf with 1 Cl] → [vacancy] + HfF₃Cl. It starts from a rebuilt surface, 0.09 eV below the prepared one in r²SCAN+rVV10, in which the Hf atom has 6 F as neighbours. HSE06-D3(BJ), rev-vdW-DF2 and above all RPBE put the prepared surface below the rebuilt one, which shifts their values wherever only one side is rebuilt.", "r²SCAN+rVV10": 2.16, "HSE06-D3(BJ)": 1.58, "rev-vdW-DF2": 1.23, "ωB97M-V": 2.22}, {"member": "amorphous HfF₄", "note": "[Hf with 1 Cl] → [vacancy] + HfF₃Cl. Its own record lists a doubt.", "r²SCAN+rVV10": 2.99, "HSE06-D3(BJ)": 2.75, "rev-vdW-DF2": 2.22, "ωB97M-V": 3.06}]}, {"quantity": "the energy of the whole removal from this site, in eV", "methods_and_checks": ["A model of a step in thermal atomic layer etching. Materials and reagents are varied systematically, so this pair needn't be a known or workable etch. Each value is the energy of its equation's right side less the left, so a large positive one is a very unfavourable step. What isn't in square brackets is a gas. Each gas is the one written molecule, though some would condense or form dimers, as those of Al and Ga do strongly. Plane-wave PAW DFT, with no zero-point terms. Learned potentials proposed the structures, r²SCAN+rVV10 converged them, and any other method is a single point on those. RPBE has no dispersion term, so can put a state that dispersion binds, as it does a large adsorbed molecule, far too high. This sort missed our check against the temperatures at which chlorosilanes and TiCl₄ begin to etch fluoride powders, which tests only an order. Over 17 cases, the energy of an atom's whole removal from one flat face in r²SCAN+rVV10 put 28 of 38 like pairs (74%) in the measured order, where the mark was 75% and chance gives 50%. Those cases rest on seven slabs, and no other ligand or sort of surface was tested. With two or more ligands on the atom, one search alone can miss a far lower form. "], "members": [{"member": "HfF₄(-111)", "note": "[surface] + HCl → [vacancy] + HfF₃Cl + HF. This slab ends otherwise than ZrF₄'s of the same face, with two terminal F on the site for one, so their difference isn't the element's.", "r²SCAN+rVV10": 3.14, "HSE06-D3(BJ)": 2.92, "rev-vdW-DF2": 2.55, "RPBE": 1.37, "ωB97M-V": 3.13}, {"member": "HfF₄(100)", "note": "[surface] + HCl → [vacancy] + HfF₃Cl + HF.", "r²SCAN+rVV10": 3.83, "HSE06-D3(BJ)": 3.35, "rev-vdW-DF2": 2.9, "RPBE": 1.01, "ωB97M-V": 3.86}, {"member": "HfF₄(100) with one added HfF₄ unit", "note": "[surface] + HCl → [vacancy] + HfF₃Cl + HF. It starts from a rebuilt surface, 0.09 eV below the prepared one in r²SCAN+rVV10, in which the Hf atom has 6 F as neighbours. HSE06-D3(BJ), rev-vdW-DF2 and above all RPBE put the prepared surface below the rebuilt one, which shifts their values wherever only one side is rebuilt.", "r²SCAN+rVV10": 2.39, "HSE06-D3(BJ)": 1.73, "rev-vdW-DF2": 1.47, "ωB97M-V": 2.44}, {"member": "amorphous HfF₄", "note": "[surface] + HCl → [vacancy] + HfF₃Cl + HF. Its own record lists a doubt.", "r²SCAN+rVV10": 3.18, "HSE06-D3(BJ)": 2.85, "rev-vdW-DF2": 2.43, "ωB97M-V": 3.23}]}, {"quantity": "the energy to take up the last ligand from another reagent, in eV", "methods_and_checks": ["A model of a step in thermal atomic layer etching. Materials and reagents are varied systematically, so this pair needn't be a known or workable etch. Each value is the energy of its equation's right side less the left, so a large positive one is a very unfavourable step. What isn't in square brackets is a gas. Each gas is the one written molecule, though some would condense or form dimers, as those of Al and Ga do strongly. Plane-wave PAW DFT, with no zero-point terms. Learned potentials proposed the structures, r²SCAN+rVV10 converged them, and any other method is a single point on those. RPBE has no dispersion term, so can put a state that dispersion binds, as it does a large adsorbed molecule, far too high. This sort missed our check against the temperatures at which chlorosilanes and TiCl₄ begin to etch fluoride powders, which tests only an order. Over 17 cases, the energy of an atom's whole removal from one flat face in r²SCAN+rVV10 put 28 of 38 like pairs (74%) in the measured order, where the mark was 75% and chance gives 50%. Those cases rest on seven slabs, and no other ligand or sort of surface was tested. With two or more ligands on the atom, one search alone can miss a far lower form. "], "members": [{"member": "HfF₄(-111)", "note": "[surface] + SiCl₄ → [Hf with 1 Cl] + SiFCl₃. This slab ends otherwise than ZrF₄'s of the same face, with two terminal F on the site for one, so their difference isn't the element's.", "r²SCAN+rVV10": -0.32, "HSE06-D3(BJ)": -0.3, "rev-vdW-DF2": -0.24, "RPBE": -0.16, "ωB97M-V": -0.31}, {"member": "HfF₄(100)", "note": "[surface] + SiCl₄ → [Hf with 1 Cl] + SiFCl₃.", "r²SCAN+rVV10": -0.3, "HSE06-D3(BJ)": -0.29, "rev-vdW-DF2": -0.23, "RPBE": -0.11, "ωB97M-V": -0.3}, {"member": "HfF₄(100) with one added HfF₄ unit", "note": "[surface] + SiCl₄ → [Hf with 1 Cl] + SiFCl₃. It starts from a rebuilt surface, 0.09 eV below the prepared one in r²SCAN+rVV10, in which the Hf atom has 6 F as neighbours. HSE06-D3(BJ), rev-vdW-DF2 and above all RPBE put the prepared surface below the rebuilt one, which shifts their values wherever only one side is rebuilt.", "r²SCAN+rVV10": -0.32, "HSE06-D3(BJ)": -0.29, "rev-vdW-DF2": -0.23, "RPBE": -0.17, "ωB97M-V": -0.3}, {"member": "amorphous HfF₄", "note": "[surface] + SiCl₄ → [Hf with 1 Cl] + SiFCl₃. Its own record lists a doubt.", "r²SCAN+rVV10": -0.36, "HSE06-D3(BJ)": -0.33, "rev-vdW-DF2": -0.26, "RPBE": -0.13, "ωB97M-V": -0.35}], "agreement": {"margin": 0.03, "all methods but RPBE": {"on_each_member's_sign": {"agree": 4, "disagree": 0}, "on_each_pair's_order": {"agree": 0, "disagree": 0, "too_close_to_tell": 6}}, "all methods": {"on_each_member's_sign": {"agree": 4, "disagree": 0}, "on_each_pair's_order": {"agree": 0, "disagree": 1, "too_close_to_tell": 5}}, "HSE06-D3(BJ) against r²SCAN+rVV10": {"on_each_member's_sign": {"agree": 4, "disagree": 0}, "on_each_pair's_order": {"agree": 2, "disagree": 0, "too_close_to_tell": 4}, "mean_difference": 0.0225, "mean_absolute_difference_as_percent_of_the_mean_size": 6.9, "mean_absolute_difference_in_changes_between_members_as_percent_of_their_mean_size": null}, "rev-vdW-DF2 against r²SCAN+rVV10": {"on_each_member's_sign": {"agree": 4, "disagree": 0}, "on_each_pair's_order": {"agree": 0, "disagree": 0, "too_close_to_tell": 6}, "mean_difference": 0.085, "mean_absolute_difference_as_percent_of_the_mean_size": 26.2, "mean_absolute_difference_in_changes_between_members_as_percent_of_their_mean_size": null}, "ωB97M-V against r²SCAN+rVV10": {"on_each_member's_sign": {"agree": 4, "disagree": 0}, "on_each_pair's_order": {"agree": 3, "disagree": 0, "too_close_to_tell": 3}, "mean_difference": 0.01, "mean_absolute_difference_as_percent_of_the_mean_size": 3.1, "mean_absolute_difference_in_changes_between_members_as_percent_of_their_mean_size": null}, "RPBE against r²SCAN+rVV10": {"on_each_member's_sign": {"agree": 4, "disagree": 0}, "on_each_pair's_order": {"agree": 0, "disagree": 1, "too_close_to_tell": 5}, "mean_difference": 0.182, "mean_absolute_difference_as_percent_of_the_mean_size": 56.2, "mean_absolute_difference_in_changes_between_members_as_percent_of_their_mean_size": null}}}, {"quantity": "the energy of the whole removal from this site by that reagent, in eV", "methods_and_checks": ["A model of a step in thermal atomic layer etching. Materials and reagents are varied systematically, so this pair needn't be a known or workable etch. Each value is the energy of its equation's right side less the left, so a large positive one is a very unfavourable step. What isn't in square brackets is a gas. Each gas is the one written molecule, though some would condense or form dimers, as those of Al and Ga do strongly. Plane-wave PAW DFT, with no zero-point terms. Learned potentials proposed the structures, r²SCAN+rVV10 converged them, and any other method is a single point on those. RPBE has no dispersion term, so can put a state that dispersion binds, as it does a large adsorbed molecule, far too high. This sort missed our check against the temperatures at which chlorosilanes and TiCl₄ begin to etch fluoride powders, which tests only an order. Over 17 cases, the energy of an atom's whole removal from one flat face in r²SCAN+rVV10 put 28 of 38 like pairs (74%) in the measured order, where the mark was 75% and chance gives 50%. Those cases rest on seven slabs, and no other ligand or sort of surface was tested. With two or more ligands on the atom, one search alone can miss a far lower form. "], "members": [{"member": "HfF₄(-111)", "note": "[surface] + SiCl₄ → [vacancy] + HfF₃Cl + SiFCl₃. This slab ends otherwise than ZrF₄'s of the same face, with two terminal F on the site for one, so their difference isn't the element's.", "r²SCAN+rVV10": 2.6, "HSE06-D3(BJ)": 2.48, "rev-vdW-DF2": 2.08, "RPBE": 0.91, "ωB97M-V": 2.61}, {"member": "HfF₄(100)", "note": "[surface] + SiCl₄ → [vacancy] + HfF₃Cl + SiFCl₃.", "r²SCAN+rVV10": 3.28, "HSE06-D3(BJ)": 2.91, "rev-vdW-DF2": 2.42, "RPBE": 0.55, "ωB97M-V": 3.34}, {"member": "HfF₄(100) with one added HfF₄ unit", "note": "[surface] + SiCl₄ → [vacancy] + HfF₃Cl + SiFCl₃. It starts from a rebuilt surface, 0.09 eV below the prepared one in r²SCAN+rVV10, in which the Hf atom has 6 F as neighbours. HSE06-D3(BJ), rev-vdW-DF2 and above all RPBE put the prepared surface below the rebuilt one, which shifts their values wherever only one side is rebuilt.", "r²SCAN+rVV10": 1.85, "HSE06-D3(BJ)": 1.29, "ωB97M-V": 1.92}, {"member": "amorphous HfF₄", "note": "[surface] + SiCl₄ → [vacancy] + HfF₃Cl + SiFCl₃. Its own record lists a doubt.", "r²SCAN+rVV10": 2.63, "HSE06-D3(BJ)": 2.41, "rev-vdW-DF2": 1.95, "ωB97M-V": 2.71}]}]}